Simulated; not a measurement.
{"formula": "Ni4Au3", "space_group": "I4/mmm", "property": "relaxed structure and formation energy", "method": {"name": "r²SCAN", "program": "our DFT code", "known_error": "On magnetic metals in our tests, it missed measured formation enthalpies by 0.08 eV per atom and volumes by 2% on average. Its competing phases and elements may have used any of our builds. Put on one zero, their energies agreed within 0.13 meV per atom in nine of ten, but about one magnetic run in fifty ended in another state."}, "notes": ["A learned potential took the relaxation's first steps, and DFT finished it. No distortion of lower symmetry was looked for, except any that an order of spins or orbitals brings, so the crystal may be unstable against one.", "The values with spin–orbit coupling rest on a further run, with no atom moved and the spins started along c. All the others leave it out. In our tests on six compounds, our DFT code and VASP differed by 0.01 eV per atom on average in the coupling's effect on the formation energy.", "The hull is built from a list of measured and predicted phases of these elements, in the same method. Most of those were relaxed by a learned potential and then loosely by DFT, which in a few left the potential's cell as it was.", "In our tests the cohesive energies of 22 transition metals missed by 0.4 eV per atom on average, and a compound carries its elements' errors in proportion.", "The states at the Fermi level are averaged over about 0.1 eV.", "A label such as Ni1 counts that element's sites, in the structure's order.", "The formation energy is relative to ferromagnetic fcc Ni and fcc Au.", "Our list of phases has no other structure of this formula, so none was compared.", "r²SCAN can give a metal moments that are too large, or that the real one lacks, and can choose the wrong order."], "caution": "Some of these results are doubtful; see the notes after them.", "values": {"formation_energy_eV_per_atom": 0.103, "energy_above_hull_meV_per_atom": 103, "cohesive_energy_eV_per_atom": 4.02, "band_gap_eV": 0.0, "states_at_fermi_level_per_eV_per_atom": 0.75, "unenhanced_sommerfeld_coefficient_mJ_per_K2_per_mol_of_atoms": 1.76, "density_g_per_cm3": 14.41, "volume_Å3_per_atom": 13.59, "magnetic_order": "antiferromagnetic", "kind_of_order_is_decided_in_this_method": false, "net_moment_μB_per_formula_unit": 0.0, "formation_energy_with_spin_orbit_eV_per_atom": 0.09, "band_gap_with_spin_orbit_eV": 0.0, "states_at_fermi_level_with_spin_orbit_per_eV_per_atom": 0.76, "dimensions_of_bonding": 3, "is_polar": false, "nearest_neighbours_Å": {"Ni–Ni": 2.39, "Ni–Au": 2.68}, "neighbours": {"Ni1": "8 Ni (4 at 2.39 and 4 at 2.79 Å) and 4 Au at 2.68 Å", "Ni2": "8 Ni (4 at 2.39 and 4 at 2.79 Å) and 4 Au at 2.69 Å", "Au1": "8 Ni at 2.69 Å and 4 Au at 2.79 Å", "Au2": "4 Ni at 2.68 Å and 8 Au (4 at 2.79 and 4 at 2.99 Å)"}, "lowest_mixture_of_other_formulas": [{"formula": "Ni", "share_of_atoms": 0.571}, {"formula": "Au", "share_of_atoms": 0.429}], "energy_above_that_mixture_meV_per_atom": 103}, "structure": {"cell": {"a": 2.786, "c": 24.518}, "sites": [["Ni", "4e", 0, 0, 0.1299], ["Ni", "4e", 0, 0, 0.4254], ["Au", "2a", 0, 0, 0], ["Au", "4e", 0, 0, 0.2959]], "relaxed_in": "r²SCAN", "before_relaxation": {"source": "a calculated one from the Alexandria database", "space_group": "I4/mmm", "cell": {"a": 2.836, "c": 24.446}, "sites": [["Ni", "4e", 0, 0, 0.1299], ["Ni", "4e", 0, 0, 0.4255], ["Au", "2a", 0, 0, 0], ["Au", "4e", 0, 0, 0.2957]]}}, "notes_on_the_results": {"notes": ["The magnetic order is undecided, since the lowest states are too close to rank with confidence."]}, "run_times": {"relaxation_and_ground_state": ["The learned potential PET-OMat, first guess at the structure, which DFT may not use (7 atoms): 10 s on 4 vCPUs (AMD EPYC).", "Our DFT code, r²SCAN single point, 15 runs: from 11 s (7 atoms, 324 k-points, light settings) to 60 s (14 atoms, 162 k-points, spin-polarised, light settings) on 4 vCPUs (Intel Xeon), summing to 8.3 min.", "Our DFT code, r²SCAN single point, 10 runs (spin-polarised): from 13 s (14 atoms, 200 k-points, light settings) to 68 s (28 atoms, 144 k-points, light settings) on 16 vCPUs (Intel Xeon), summing to 4.7 min.", "Our DFT code, r²SCAN relaxation, 3 runs (spin-polarised): from 6 s (7 atoms, 400 k-points, 6 steps) to 56 s (14 atoms, 196 k-points, 9 steps) on 16 vCPUs, summing to 91 s.", "Our DFT code, r²SCAN single point (7 atoms, 324 k-points, spin-polarised, light settings): 98 s on 4 vCPUs (Intel Xeon).", "Our DFT code, r²SCAN single point (14 atoms, 196 k-points, spin-polarised, light settings): 27 s on 16 vCPUs (Intel Xeon).", "Our DFT code, r²SCAN single point with band energies (14 atoms, 450 k-points, bands at 147 k-points, spin-polarised): 35 s on 16 vCPUs (Intel Xeon).", "Our DFT code, r²SCAN single point with density of states (14 atoms, 162 k-points, 1,296-point k-mesh for the density of states, spin-polarised): 47 s on 16 vCPUs (Intel Xeon).", "Our DFT code, r²SCAN+SOC single point with density of states (14 atoms, 162 k-points, 1,296-point k-mesh for the density of states): 3.2 min on 16 vCPUs (Intel Xeon).", "Together these used 3.7 vCPU-hours."]}}